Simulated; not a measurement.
{"formula": "Ba7Sc6Al2O19", "space_group": "P6_3/mmc", "property": "band gap", "method": {"name": "HSE06, without phonons or spin–orbit coupling, but for the values that name the coupling", "program": "dft", "known_error": "In our tests on 150 semiconductors to which it gave 1 to 4 eV, HSE06 missed the measured gap by 0.3 eV on average, and was up to about 1 eV too narrow in ionic ones."}, "structure": {"cell": {"a": 5.797, "c": 35.323}, "sites": [["Ba", "2b", 0, 0, 0.25], ["Ba", "4e", 0, 0, 0.0535], ["Ba", "4f", "1/3", "2/3", 0.107], ["Ba", "4f", "1/3", "2/3", 0.6723], ["Sc", "4e", 0, 0, 0.1483], ["Sc", "4f", "1/3", "2/3", 0.0052], ["Sc", "4f", "1/3", "2/3", 0.5787], ["Al", "4f", "1/3", "2/3", 0.2011], ["O", "2c", "1/3", "2/3", 0.25], ["O", "12k", 0.166, 0.332, 0.6123], ["O", "12k", 0.1684, 0.3368, 0.1848], ["O", "12k", 0.4952, 0.9904, 0.5381]], "relaxed_in": "r²SCAN", "starting_structure": "a calculated one from the Materials Project"}, "values": {"band_gap_eV": 3.82, "gap_type": "direct", "valence_top_at": "Γ", "conduction_bottom_at": "Γ", "least_direct_gap_eV": 3.82, "band_gap_with_spin_orbit_eV": 3.82}, "ground_state": {"method": "r²SCAN", "program": "dft", "energy_above_hull_meV_per_atom": 0, "band_gap_eV": 2.85, "magnetic_order": "none"}, "notes_on_the_results": {"notes": ["Spin–orbit coupling doesn't change the gap in r²SCAN on this structure, and so is taken not to change HSE06's."]}, "run_times": {"this_property": ["HSE06 single point with band energies (68 atoms, 9 k-points, bands at 5 k-points): 58 s on 32 vCPUs (AMD EPYC).", "r²SCAN+SOC single point with band energies (68 atoms, 16 k-points, with a search for the band edges over many further k-points): 87 s on 16 vCPUs (AMD EPYC).", "Together these used 54 vCPU-minutes.", "Of these, the runs added for a study of the band edges with spin–orbit coupling (methods run: r²SCAN+SOC) used 23 vCPU-minutes.", "A calculation may also rest on runs that weren't added for it."]}}